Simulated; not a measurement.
{"material": "A free film of monoclinic (P2₁/c) ZrO2 with (-101) faces, 8 layers of cations thick, at its crystal's own lattice, with 3 × (HF taken up) on each face of the cell", "series": ["A free film of monoclinic (P2₁/c) ZrO2 with (-101) faces, 8 layers of cations thick, at its crystal's own lattice, with both faces ended alike. What changes is the ending.", "A free film of a compound in the phase monoclinic (P2₁/c) with (-101) faces, 8 layers of cations thick, at its crystal's own lattice, with 3 × (HF taken up) on each face of the cell. What changes is the compound.", "A free film of ZrO2 with faces that come from the fluorite cube's {110}, 8 layers of cations thick, at its crystal's own lattice, with 3 × (HF taken up) on each face of the cell. What changes is the phase and its face.", "A free film of monoclinic (P2₁/c) ZrO2 with (-101) faces, 8 layers of cations thick, at its crystal's own lattice, with n × (HF taken up) on each face of the cell. What changes is the number n."], "method": "Plane-wave PAW DFT in VASP 6.6.1, with static nuclei and a 600 eV cutoff, on a neutral periodic film of Zr16O32F6H6 with 14 Å of vacuum and a dipole correction. It was cut from the crystal's r²SCAN+rVV10 structure (indexed on a cell of 5.130, 5.234 and 5.291 Å at 90.0°, 99.1° and 90.0°), with a face of 5.234 × 6.760 Å at 90.0°. Energies are on a 2×1 k-mesh that is shifted off Γ. Levels are on a 2×2 one with Γ, which can miss a band's edge, and so are HSE06's energies, as differences from r²SCAN+rVV10's. One-shot HSE06 is HSE06's energy and levels on r²SCAN+rVV10's orbitals, without self-consistency. There is no vibrational energy, substrate or electrode. The learned potential PET-MAD, with an electrostatic term of ours, relaxed 553 arrangements of a face on 1 cut of the crystal, with the inside held, and then 48 whole films. It also relaxed 1 start made from the forms that like films take at another thickness or strain, in a smaller cell or in a like compound. With steps from PET-MAD, r²SCAN+rVV10 relaxed 3 structures, and this is the lowest that keeps the phase. The others ended +0.02 and +0.04 eV from it. No larger cell was searched, and no other phase unless this film or a like one fell into it. Every atom was free, with no symmetry. The other functionals' values are single points on that structure and on its crystal's. By our own marks, a film keeps its phase if at most a twentieth of its middle layers' bonds break, as few are new, and as vectors they lie within 0.42 Å of the crystal's on average. A bond that moves by over 1.2 Å counts as broken.", "known_errors": ["We have no measured energy for this sort of ending.", "The crystals' ionisation energies in HSE06, one-shot or self-consistent, against 9 from photoemission on oxides and GaN: 7% off on average (our mark is 10%), and 3 are too large in size; the changes between them are 71% off (mark 50%), and 24 of 27 go the right way. This missed our marks.", "A search with twice the effort, from another seed, found a lower form, by over 0.02 J/m², in 3 of 34 films with an ending or moved ions that keep their phase. The largest gain was 0.09 J/m², or 8% of their mean surface energy.", "The records give the forms so found, but a film with no such start may have missed as much.", "With hydrogen on the faces, the levels depend on which of several nearly tied arrangements is lowest. In 33 of our first 94 watered films with several forms, those within 0.1 eV of each other differed by over 0.5 eV in the vacuum's step, and by up to 1.9 eV, or 30% of an ionisation energy.", "In PBEsol, Quantum ESPRESSO's energies for each area differ from VASP's by 1.1% on average, in 82 of our bare films.", "On average over the 319 of our bare ZrO2 films that had both, one-shot HSE06 differs from self-consistent HSE06 by 0.2% in the energy for each area, +0.05 eV (+0.6%) in the ionisation energy and +0.12 eV (+2.4%) in the gap."], "thickness_at_the_crystal's_density_nm": 1.59, "r²SCAN+rVV10_phase": "Of the 78 bonds that its middle has as cut, it has broken 0, and it has made 0 new. As vectors they lie 0.10 Å from the crystal's. The coordination there is 6.6. So it keeps its phase.", "energies": {"about": "The film's energy over that of its crystal and the gases, for the area of its two faces, so it's their mean. The cell takes up 6 HF, as free molecules at 0 K.", "surface_energy_J_per_m2": {"r²SCAN+rVV10": -0.957, "r²SCAN": -1.056, "PBEsol": -0.978, "LDA": -1.19, "one-shot HSE06": -0.949}, "the_compound's_usual_phase": "monoclinic (P2₁/c)", "the_film's_energy_over_that_phase's_crystal_and_the_gases_meV_per_cation": {"r²SCAN+rVV10": -264.0, "r²SCAN": -291.4, "PBEsol": -269.9, "LDA": -328.5, "one-shot HSE06": -262.0}, "coverage": "8.48 × (HF taken up) per nm²", "energy_of_the_change_from_the_bare_film_eV": {"for": "each (HF taken up)", "r²SCAN+rVV10": -1.922, "r²SCAN": -1.856, "PBEsol": -1.707, "LDA": -1.992, "one-shot HSE06": -1.705, "methods_agree_on_the_sign": "yes"}}, "r²SCAN+rVV10_stress": {"about": "The film's stress beyond its crystal's, as the mean of its two faces. It's positive where a face would shrink, and x is along the cell's first axis.", "surface_stress_N_per_m": {"xx": 1.69, "yy": -0.96, "xy": 0.0}}, "levels_eV": {"the_top's_vacuum_over_the_bottom's": {"r²SCAN+rVV10": 0.0, "r²SCAN": 0.0, "PBEsol": 0.0, "LDA": 0.0}, "about_the_edges": "Against the vacuum beside each face. The film's own edges are its last filled and first empty levels, wherever in the film they lie. The crystal's edges are those of the bulk, placed by the mean potential at the middle layers' cations, so they leave out surface states and confinement.", "the_film's_own_edges": {"r²SCAN+rVV10": {"top": {"ionisation_energy": 8.02, "electron_affinity": 3.69}, "bottom": {"ionisation_energy": 8.02, "electron_affinity": 3.69}, "gap": 4.33}, "one-shot HSE06": {"top": {"ionisation_energy": 8.75, "electron_affinity": 3.24}, "bottom": {"ionisation_energy": 8.75, "electron_affinity": 3.24}, "gap": 5.51}}, "the_crystal's_edges": {"r²SCAN+rVV10": {"top": {"ionisation_energy": 7.97, "electron_affinity": 3.83}, "bottom": {"ionisation_energy": 7.97, "electron_affinity": 3.83}, "gap": 4.14}, "one-shot HSE06": {"top": {"ionisation_energy": 8.71, "electron_affinity": 3.39}, "bottom": {"ionisation_energy": 8.71, "electron_affinity": 3.39}, "gap": 5.31}}, "change_in_the_crystal's_ionisation_energy_from_the_bare_film_as_the_faces'_mean": {"r²SCAN+rVV10": 1.3, "one-shot HSE06": 1.3, "methods_agree_on_the_sign": "yes"}, "a_triplet's_energy_over_this_state_in_r²SCAN+rVV10": "about 4.6. "}, "r²SCAN+rVV10_structure": {"about": "Coordinations are Hoppe's effective ones, with their weighted bond lengths. An anion's charge is Bader's, with its hydrogens'. A face's anions are those down to 1.2 Å under its outer layer of cations.", "space_group_within_0.05_A": "P2_1", "its_cut_leaves_two_like_faces": true, "the_crystal": {"coordination": 6.7, "bond_A": 2.143, "bader_charge_e": 2.67, "anions": ["4 O on 3 cations at 2.10 Å, -1.31 e", "4 O on 4 cations at 2.21 Å, -1.36 e"]}, "layers_of_cations_from_the_top": {"coordination": [6.4, 6.5, 6.6, 6.7, 6.7, 6.6, 6.5, 6.4], "bond_A": [2.107, 2.135, 2.14, 2.141, 2.141, 2.14, 2.135, 2.107], "bader_charge_e": [2.74, 2.67, 2.67, 2.67, 2.67, 2.67, 2.67, 2.74]}, "spacings_between_them_A": [2.029, 2.011, 1.993, 2.002, 1.993, 2.012, 2.029], "their_changes_from_the_crystal's_percent": [2.3, 1.5, 0.5, 1.0, 0.5, 1.5, 2.4], "each_face's_anions_and_any_foreign_ones_inside": {"top": ["2 F on 1 cation at 1.99 Å, -0.74 e", "1 F on 2 cations at 2.13 Å, -0.76 e", "2 O on 3 cations at 2.10 Å, -1.30 e", "1 OH on 3 cations at 2.31 Å, -0.69 e", "1 OH2 on 1 cation at 2.26 Å, +0.05 e"], "bottom": ["2 F on 1 cation at 1.99 Å, -0.74 e", "1 F on 2 cations at 2.13 Å, -0.76 e", "2 O on 3 cations at 2.10 Å, -1.30 e", "1 OH on 3 cations at 2.31 Å, -0.70 e", "1 OH2 on 1 cation at 2.26 Å, +0.05 e"]}, "cell_A": [[5.234, 0.0, 0.0], [0.0, 6.76, 0.0], [0.0, 0.0, 32.1]], "fractional_positions": {"H": "0.2130 0.8618 0.7822; 0.3850 0.0487 0.7803; 0.3829 0.3140 0.7418; 0.8827 0.2062 0.2583; 0.8844 0.4718 0.2197; 0.7121 0.6585 0.2178", "O": "0.2044 0.0066 0.7803; 0.2661 0.3075 0.7183; 0.7895 0.3783 0.7151; 0.1738 0.8919 0.6941; 0.6818 0.0564 0.6810; 0.7432 0.6463 0.6583; 0.2559 0.5666 0.6543; 0.3178 0.1530 0.6307; 0.8216 0.3224 0.6183; 0.7566 0.9058 0.5964; 0.2449 0.8308 0.5909; 0.1797 0.4155 0.5675; 0.6782 0.5834 0.5573; 0.7448 0.1662 0.5342; 0.2574 0.0929 0.5282; 0.3256 0.6763 0.5048; 0.8257 0.8439 0.4954; 0.7573 0.4273 0.4719; 0.2448 0.3539 0.4660; 0.1780 0.9368 0.4428; 0.6798 0.1047 0.4326; 0.7449 0.6893 0.4092; 0.2566 0.6144 0.4037; 0.3214 0.1977 0.3818; 0.8178 0.3672 0.3694; 0.7559 0.9535 0.3458; 0.2433 0.8739 0.3419; 0.1821 0.4636 0.3192; 0.6742 0.6284 0.3059; 0.2893 0.1419 0.2850; 0.7660 0.2127 0.2818; 0.7038 0.5136 0.2198", "F": "0.6802 0.1265 0.7743; 0.2369 0.6271 0.7633; 0.7997 0.7947 0.7412; 0.2989 0.7255 0.2590; 0.7350 0.8934 0.2367; 0.1799 0.3938 0.2258", "Zr": "0.9352 0.0936 0.7283; 0.0460 0.6027 0.7101; 0.5533 0.3479 0.6631; 0.4512 0.8660 0.6489; 0.9557 0.6119 0.6014; 0.0444 0.1257 0.5853; 0.5447 0.8718 0.5394; 0.4578 0.3877 0.5231; 0.9579 0.1324 0.4770; 0.0447 0.6484 0.4607; 0.5444 0.3946 0.4148; 0.4557 0.9083 0.3987; 0.9513 0.6542 0.3512; 0.0533 0.1723 0.3370; 0.5457 0.9175 0.2900; 0.4350 0.4265 0.2718"}}, "run_times": ["a crystal's r²SCAN+rVV10 relaxation in VASP, with steps from PET-MAD (12 atoms): 274 s on 16 vCPUs (AMD EPYC).", "a search of the faces with the learned potential PET-MAD, 5 runs (48 to 60 atoms): 136 to 420 s each on 16 vCPUs (AMD EPYC, Intel Xeon).", "a film's r²SCAN+rVV10 relaxation in VASP, with steps from PET-MAD, 4 runs (48 to 60 atoms): 521 to 1,374 s each on 16 vCPUs (AMD EPYC, Intel Xeon).", "relaxations with the learned potential PET-MAD, 3 runs (48 to 60 atoms): 33 to 42 s each on 8 vCPUs (AMD EPYC).", "a film's single points in VASP, in r²SCAN+rVV10, r²SCAN, PBEsol and the LDA, with Bader's charges by critic2, 2 runs (48 to 60 atoms): 662 to 925 s each on 16 vCPUs (AMD EPYC, Intel Xeon).", "a film's r²SCAN+rVV10 single point in VASP, as a triplet (60 atoms): 1,611 s on 16 vCPUs (AMD EPYC).", "a film's one-shot HSE06 single point in VASP, after one in r²SCAN+rVV10, 2 runs (48 to 60 atoms): 820 to 1,096 s each on 16 vCPUs (AMD EPYC).", "a crystal's single points in VASP, in r²SCAN+rVV10, r²SCAN, PBEsol and the LDA, with Bader's charges by critic2 (12 atoms): 153 s on 8 vCPUs (AMD EPYC).", "a crystal's one-shot HSE06 single point in VASP, after one in r²SCAN+rVV10, 2 runs (12 atoms): 177 to 197 s each on 8 vCPUs (AMD EPYC).", "a crystal's single points in VASP, in r²SCAN+rVV10, r²SCAN, PBEsol and the LDA, with Bader's charges by critic2 (12 atoms): 179 s on 16 vCPUs (AMD EPYC).", "a film's HSE06 single point in VASP, after one in r²SCAN+rVV10 (48 atoms): 4,230 s on 32 vCPUs (Intel Xeon).", "a crystal's HSE06 single point in VASP, after one in r²SCAN+rVV10 (12 atoms): 1,122 s on 16 vCPUs (AMD EPYC).", "a molecule's r²SCAN+rVV10 relaxation in VASP, and its single points in the other functionals (2 atoms): 496 s on 16 vCPUs (AMD EPYC)."]}